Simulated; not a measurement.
{"formula": "TlHCO2", "space_group": "Pnna", "property": "point defect", "of": {"defect": "H vacancy"}, "method": {"name": "r²SCAN supercell at one k-point, searched from several starting structures in PBEsol, corrected for its size, and set against HSE06's band edges", "program": "VASP 6.6.1, with our DFT code for the band edges and the permittivity, and pydefect 0.10.1 for the correction", "known_error": "This sort of defect wasn't checked systematically, but donors' levels deeper than 0.1 eV were 0.4 eV from measured ones on average, and anion vacancies' 0.6 eV, and localised holes were up to 0.8 eV too deep; formation energies were 0.5 eV off for Schottky and Frenkel pairs, nearly all in halides, and a like calculation of neutral oxygen vacancies was 0.8 eV off."}, "notes": ["Charges from +1 to −1 were calculated, in a supercell of 80 atoms whose images lie 11.6 Å apart. There, at one mean-value k-point, away from Γ, VASP relaxed five defect structures with PBEsol, and then, with r²SCAN, the best at each charge that the defect held. A relaxation stops, often at its first step in the second functional, once it is predicted to gain under 4 meV more in the first or 8 meV in the second, and that gain is counted. One that runs out of steps may have up to 50 meV left. The size correction (after Kumagai and Oba) uses a static permittivity of 7 to 23 by axis.", "In such a compound of Tl, HSE06's gap may be too wide as well as too narrow, and the levels' depths err with it. The edges' error also passes into the formation energies of charged states, and of those with a shallow or localised carrier.", "The remaining notes are on the crystal's structure and ground state.", "The gap in r²SCAN is typically 20 to 30% too narrow, by our tests.", "With spin–orbit coupling a gap in r²SCAN is usually too narrow, so it needn't be nearer the real one than the gap without."], "caution": "Some of these results are doubtful; see the notes after them.", "values": {"host_band_gap_eV": 4.41, "stable_charges": [1, 0, -1], "transition_levels": [{"charges": "+1/0", "above_valence_band_eV": null, "below_conduction_band_eV": null}, {"charges": "0/-1", "above_valence_band_eV": 3.15, "below_conduction_band_eV": 1.26, "kind": "hole localised at the defect"}], "formation_energy_with_fermi_level_at_valence_band_top_eV": {"+1": -1.31, "0": 1.2, "-1": 4.35}, "formation_energy_with_fermi_level_in_mid_gap_eV": 0.9, "growth_for_these_energies": {"chemical_potentials_from_elements_at_0_K_eV": {"H": -0.47}, "in_equilibrium_with": ["the phases into which the crystal would decompose, in its place", "elemental C", "solid H₂O from the Materials Project", "solid Tl₂CO₃ from the Materials Project", "solid TlHCO₃ (structure by analogy)"]}, "unpaired_electrons": {"+1": 0, "0": 1, "-1": 0}}, "structure": {"cell": {"a": 6.759, "b": 7.926, "c": 5.814}, "sites": [["Tl", "4c", 0.25, 0, 0.2364], ["H", "4d", 0.6659, 0.25, 0.25], ["C", "4d", 0.8296, 0.25, 0.25], ["O", "8e", 0.0842, 0.6702, 0.592]], "relaxed_in": "r²SCAN", "starting_structure": "a calculated one from the Materials Project"}, "ground_state": {"method": "r²SCAN", "program": "our DFT code", "energy_above_hull_meV_per_atom": 106, "magnetic_order": "none"}, "notes_on_the_results": {"notes": ["Aligned by the mean electrostatic potential, HSE06's valence-band top lies 0.42 eV below r²SCAN's, and its conduction-band bottom 0.26 eV above r²SCAN's, whose gap is 3.72 eV with the supercell's settings. These values leave out spin–orbit coupling, which narrows the ground state's gap by 0.26 eV. Unless it is said below, a deep level stays put while those edges move, so its depth changes by that edge's shift.", "The level (+1/0) isn't settled, since if the localised hole comes out too deep, it comes out too near the valence band. The crossing (+1/−1) doesn't depend on that, and lies 2.83 eV above the valence-band top. At the level (0/−1) the hole is localised on and around one C (one with 2 O neighbours). Its energy is taken from the orbital that it empties, in the distorted cell with that orbital filled, since r²SCAN would spread it out, and moves with the valence-band top from r²SCAN to HSE06. In our tests holes that spread this far over their neighbours came out 0.2 to 0.3 eV too deep in a cell of the usual size.", "At a charge of −1, its nearest C (at first 1.11 Å away) moves about 0.15 Å inwards. At a charge of +1, its nearest C (at first 1.11 Å away) moves about 0.25 Å outwards. At a charge of 0 the defect has the localised hole. 36% of its orbital is on one C, with 41% in all on two O nearby. The C's 2 bonds to O, of 1.31 Å, shorten by 0.05 Å. The angle between those two bonds opens from 113° to 126°.", "By these energies the crystal can't form from H₂ and O₂ at 1000 K and 1 bar (−0.71 eV for H and −1.10 eV for O), so, of the growths that its competing phases allow, the one that needs the least of those gases is taken, whether or not it is the best. These energies put the crystal 106 meV per atom above its competing phases of other formulas, so it is taken as level with them, which narrows the chemical potentials' range or fixes them.", "The following capture's numbers are only for information, and aren't settled, since the carrier is loosely trapped, and in GaN such a one's emission came out 0.8 eV too low. At a charge of 0 the defect can capture an electron from the conduction-band bottom, which frees 1.26 eV. The atoms then move, and give 0.82 eV to phonons, so the emission peaks at 0.44 eV. Of that relaxation, 0.34 eV is the correction for the cell's size, mostly for the ions' polarisation beyond it. The motion and its forces are only those within the cell. By the forces that set off that motion, the phonons' mean energy is 77 meV, and so the Huang–Rhys factor is 11. That makes the band 0.59 eV wide at half its height in the cold, and 0.62 eV at 300 K. The two states' parabolas cross 0.06 eV up, which is the classical barrier to capture without light. Any error in HSE06's gap passes into these energies. Stiff modes rule the phonons' mean energy, and far softer ones may rule the atoms' motion, so that Huang–Rhys factor can't be trusted. By these energies so much of what the capture frees goes to phonons that it would hardly give light, so its peak and width are only for information. In our tests in GaN, this method's emission peaks were 0.15 to 0.9 eV too low.", "By this method a hole also traps itself in the perfect crystal, by 0.57 eV, so no more than the rest of its depth binds it to the defect.", "These numbers aren't settled, and are only for information. Counted from the valence-band top, the runs put the level (+1/0) at 2.51 eV.", "With the Fermi level less than 1.31 eV above the valence-band top, or less than 0.06 eV below the conduction-band bottom, its energy is below zero, so it would form until it had pushed the Fermi level back. No growth is in equilibrium with so unstable a crystal. Its own atoms' chemical potentials are on average 0.11 eV higher than those that are used, and one element's may be many times that, which would shift the formation energies, but not the levels.", "The remaining notes are on the crystal's structure and ground state.", "The crystal's relaxation began in space group Pna2_1 with 20 atoms in the primitive cell, and ended within 0.03 Å of the higher symmetry of space group Pnna."]}, "run_times": {"this_property": ["Our DFT code, r²SCAN single point, 2 runs (20 atoms): 9 s (36 k-points) and 17 s (120 k-points) on 4 vCPUs (AMD EPYC).", "Our DFT code, HSE06 single point (20 atoms, 24 k-points): 33 s on 16 vCPUs (AMD EPYC).", "Our DFT code, r²SCAN single point with band energies (20 atoms, 64 k-points, bands at 4 k-points): 13 s on 4 vCPUs (AMD EPYC).", "Our DFT code, r²SCAN DFPT Γ-point phonons, permittivity and Born charges with their ground state (20 atoms, 36 k-points, further k-points of its own for the field's response): 43 s on 16 vCPUs (AMD EPYC).", "pydefect, finite-size charge corrections, 9 runs: 2 to 4 s each on 4 vCPUs (AMD EPYC), summing to 29 s.", "Its runs, timed or not, include those on the perfect crystal, and any on an element, but not those behind its hull of competing phases."]}}